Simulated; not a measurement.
{"formula": "CaGe(BO3)2", "space_group": "R-3", "property": "point defect", "of": {"defect": "Be on B's site"}, "method": {"name": "HSE06 supercell at one k-point, with the atoms held where r²SCAN left them after a search in PBEsol, and corrected for its size", "program": "VASP 6.6.1, with our DFT code for the band gap and the permittivities, and pydefect 0.10.1 for the correction", "known_error": "Only two deep acceptors' levels were checked, which were 0.06 and 0.13 eV deeper than measured; it binds localised holes less deeply than our study in r²SCAN, by up to 2 eV in the widest gaps."}, "notes": ["Charges from +3 to −1 were calculated, in a supercell of 110 atoms whose images lie 10.8 Å apart. There, at one mean-value k-point, away from Γ, VASP relaxed 17 defect structures with PBEsol, and then, with r²SCAN, the best at each charge that the defect held. A relaxation stops, often at its first step in the second functional, once it is predicted to gain under 4 meV more in the first or 8 meV in the second, and that gain is counted. One that runs out of steps may have up to 50 meV left. The size correction (after Kumagai and Oba) uses a static permittivity of 7.5 to 9.4 by axis.", "This Be has no valence electron left to give once the defect's charge is −1, so at +1 the further holes are on the host's atoms. Only the nearest neighbours are listed, so longer bonds may be left out.", "The remaining notes are on the crystal's structure and ground state.", "The gap in r²SCAN is typically 20 to 30% too narrow, by our tests."], "caution": "Some of these results are doubtful; see the notes after them.", "structure": {"cell": {"a": 4.708, "c": 15.637}, "sites": [["Ca", "3a", 0, 0, 0], ["Ge", "3b", 0, 0, 0.5], ["B", "6c", 0, 0, 0.2335], ["O", "18f", 0.0207, 0.4013, 0.9042]], "relaxed_in": "r²SCAN", "starting_structure": "a calculated one, made by putting other elements into a structure from the Materials Project or the Crystallography Open Database and relaxing it with the learned potential PET-OMat"}, "values": {"host_band_gap_eV": 6.7, "stable_charges": [2, 1, -1], "further_charges_may_be_stable": true, "transition_levels": [{"charges": "+2/+1", "above_valence_band_eV": 0.52, "below_conduction_band_eV": 6.18}, {"charges": "+1/-1", "above_valence_band_eV": 1.33, "below_conduction_band_eV": 5.37}]}, "ground_state": {"method": "r²SCAN", "program": "our DFT code", "energy_above_hull_meV_per_atom": 6, "magnetic_order": "none"}, "notes_on_the_results": {"notes": ["VASP then ran HSE06 on four of the defect's structures and on the perfect cell, with the atoms held. Those are the states that were stable in r²SCAN or might become so, and the hybrid hasn't tested any other charge. The valence-band top is the perfect cell's highest level, moved by r²SCAN's step from its k-point to the true top, and the gap of 6.7 eV is HSE06's by our DFT code.", "As the Fermi level rises through the gap, the defect's charge goes from +2 to +1, then −1. (+2/+1) lies 0.52 eV above the valence-band top and 6.18 eV below the conduction-band bottom. (+1/−1) lies 1.33 eV above the valence-band top and 5.37 eV below the conduction-band bottom. It takes more than one electron at once, but there the charge 0 lies 0.02 eV higher, so near that a negative U isn't shown.", "Counting from the valence-band top, the study from r²SCAN's energies, in the same gap, has (+2/0) unsettled at 0.56 eV; (0/−1) at 2.03 eV. That study's energy at a charge of 0 isn't plain r²SCAN's, whose self-interaction tends to spread a carrier. The trapped hole's energy is taken from its orbital, as calculated in the same structure without that carrier.", "At a charge of −1, it has 3 O at 1.52 Å, where B had 3 O at 1.38 Å. At a charge of +1, it has 3 O at 1.51 to 1.70 Å, where B had 3 O at 1.38 Å, and lies 0.8 Å off the site, and two O have formed a bond of 1.51 Å. At a charge of +2, with one unpaired electron and 80% of the atoms' spin on two O, it has 5 O at 1.53 to 1.84 Å, where B had 3 O at 1.38 Å, and lies 0.9 Å off the site, and one O atom has moved 0.7 Å off its site, and two O have formed a bond of 1.39 Å.", "At a charge of +2, HSE06 leaves a force of 1.8 eV/Å, net of any in the perfect cell, on an atom, so that state might gain up to some tenths of an eV by relaxing. With self-interaction taken out, the study in r²SCAN traps a hole 2.03 eV from the valence-band top, at a charge of 0. Methods can differ by half an eV or more on such a carrier, even on one structure.", "In the study in r²SCAN, the last hole at a charge of +2 is bound hardly more deeply, if at all, than one that traps itself in the perfect crystal, which gains 0.85 eV with its self-interaction avoided. So it may belong or pass to the host, and that charge may not be stable. HSE06 often makes so wide a gap too narrow, by a few tenths of an eV or, in the widest, by over 2 eV, so levels may lie further from one edge or both than is given, and one just inside the true gap may be missed."]}, "run_times": {"this_property": ["Our DFT code, r²SCAN single point (10 atoms, 100 k-points): 3 s on 4 vCPUs (Intel Xeon 6975P-C).", "Our DFT code, HSE06 single point with band energies (10 atoms, 4×4×4 k-mesh, bands at 1 k-point): 20 s on 16 vCPUs (Intel Xeon).", "Our DFT code, r²SCAN single point with band energies (10 atoms, 196 k-points, bands at 4 k-points): 4 s on 4 vCPUs (AMD EPYC).", "Our DFT code, r²SCAN DFPT Γ-point phonons, permittivity and Born charges with their ground state (10 atoms, 100 k-points, further k-points of its own for the field's response): 17 s on 4 vCPUs (Intel Xeon 6975P-C).", "pydefect, finite-size charge corrections, 28 runs: 2 to 4 s each on 4 vCPUs, summing to 73 s.", "Its runs, timed or not, include those on the perfect crystal, and the semilocal search for the defect's structures."]}}